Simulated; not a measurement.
{"formula": "C18H24CuN2O16S2", "space_group": "P-1", "property": "electric field gradients and quadrupole couplings", "method": {"name": "r²SCAN+rVV10", "program": "dft", "known_error": "In our tests on 74 crystals, none a known magnet or with a U, 83 quadrupole couplings lay typically 10% from the measured ones, but small ones can be far off, and in four salts with nearly degenerate d orbitals Fe's Mössbauer splittings were mostly 1.6 to 3 times too large."}, "notes": ["The gradients are for atoms at rest. Vzz is the tensor's principal value of largest size. A coupling is the size of eQVzz/h, for the isotope's tabulated quadrupole moment Q (Stone, IAEA, INDC(NDS)-0833, 2021). A site's number counts its element's sites in the structure's order.", "The gradients are those of the magnetic state, whose order, uneven filling of the orbitals or slight distortion can give a site a gradient or an asymmetry that the structure's symmetry forbids. Where it makes a site's atoms differ, the largest is given. An NQR line leaves out the hyperfine field of that order, which would split it.", "Our tests had no ²H, and no ¹⁴N in a molecule. Where water or a CH₃, NH₃ or NH₄ group turns, a measured coupling is an average, and can be far smaller.", "The remaining notes are on the crystal's structure and ground state.", "r²SCAN binds monovalent Cu in oxides too weakly against divalent Cu and the metal, by about 0.1 eV for each Cu atom in our test against measurement. So it makes Cu₂O unstable against CuO and Cu, though the real one is stable.", "Without a U, the gap in r²SCAN+rVV10 of a compound with moments on an open d shell can be several times too narrow.", "r²SCAN+rVV10 can choose the wrong magnetic order, or give one to a crystal that really has none."], "caution": "Some of these results are doubtful; see the notes after them.", "structure": {"cell": {"a": 5.095, "b": 5.437, "c": 20.938, "alpha": 84.3, "beta": 88.91, "gamma": 84.54}, "sites": [["N", "2i", 0.1334, 0.5624, 0.1903], ["H", "2i", 0.0183, 0.5306, 0.3597], ["H", "2i", 0.0638, 0.4258, 0.7996], ["H", "2i", 0.0836, 0.1652, 0.441], ["H", "2i", 0.2752, 0.18, 0.1952], ["H", "2i", 0.2508, 0.6393, 0.9711], ["H", "2i", 0.2087, 0.0859, 0.6575], ["H", "2i", 0.2736, 0.2917, 0.9035], ["H", "2i", 0.2745, 0.7297, 0.7386], ["H", "2i", 0.3201, 0.5103, 0.5322], ["H", "2i", 0.4044, 0.7335, 0.0293], ["H", "2i", 0.4367, 0.3803, 0.1392], ["H", "2i", 0.4693, 0.047, 0.9109], ["Cu", "1a", 0, 0, 0], ["C", "2i", 0.0678, 0.2803, 0.109], ["C", "2i", 0.1862, 0.3947, 0.3562], ["C", "2i", 0.223, 0.1917, 0.4017], ["C", "2i", 0.2456, 0.3447, 0.1604], ["C", "2i", 0.3677, 0.4214, 0.3059], ["C", "2i", 0.3775, 0.9521, 0.6533], ["C", "2i", 0.4402, 1.0172, 0.3966], ["C", "2i", 0.4139, 0.7501, 0.6992], ["C", "2i", 0.4686, 0.7953, 0.4437], ["O", "2i", 0.1406, 0.8642, 0.2695], ["O", "2i", 0.1721, 0.1201, 0.0737], ["O", "2i", 0.1639, 0.6214, 0.8947], ["O", "2i", 0.2314, 0.6889, 0.0153], ["O", "2i", 0.3031, 0.7577, 0.4865], ["O", "2i", 0.3478, 0.1565, 0.9339], ["O", "2i", 0.3205, 0.3573, 0.5643], ["O", "2i", 0.4424, 0.2852, 0.7848], ["S", "2i", 0.306, 0.6667, 0.2443]], "relaxed_in": "r²SCAN+rVV10", "starting_structure": "a measured one from the Crystallography Open Database"}, "values": {"sites": {"N": {"Vzz_1e21_V_per_m2": -10.1, "asymmetry": 0.28, "isotope": "14N", "quadrupole_coupling_size_MHz": 4.99, "highest_NQR_line_MHz": 4.1}, "H1": {"Vzz_1e21_V_per_m2": 2.84, "asymmetry": 0.06, "isotope": "2H", "quadrupole_coupling_size_MHz": 0.196, "highest_NQR_line_MHz": 0.15}, "H2": {"Vzz_1e21_V_per_m2": 3.27, "asymmetry": 0.17, "isotope": "2H", "quadrupole_coupling_size_MHz": 0.226, "highest_NQR_line_MHz": 0.179}, "H3": {"Vzz_1e21_V_per_m2": 2.77, "asymmetry": 0.05, "isotope": "2H", "quadrupole_coupling_size_MHz": 0.191, "highest_NQR_line_MHz": 0.146}, "H4": {"Vzz_1e21_V_per_m2": 2.56, "asymmetry": 0.09, "isotope": "2H", "quadrupole_coupling_size_MHz": 0.177, "highest_NQR_line_MHz": 0.137}, "H5": {"Vzz_1e21_V_per_m2": 3.04, "asymmetry": 0.11, "isotope": "2H", "quadrupole_coupling_size_MHz": 0.21, "highest_NQR_line_MHz": 0.163}, "H6": {"Vzz_1e21_V_per_m2": 2.86, "asymmetry": 0.04, "isotope": "2H", "quadrupole_coupling_size_MHz": 0.198, "highest_NQR_line_MHz": 0.15}, "H7": {"Vzz_1e21_V_per_m2": 3.67, "asymmetry": 0.09, "isotope": "2H", "quadrupole_coupling_size_MHz": 0.254, "highest_NQR_line_MHz": 0.196}, "H8": {"Vzz_1e21_V_per_m2": 2.89, "asymmetry": 0.05, "isotope": "2H", "quadrupole_coupling_size_MHz": 0.2, "highest_NQR_line_MHz": 0.152}, "H9": {"Vzz_1e21_V_per_m2": 2.2, "asymmetry": 0.18, "isotope": "2H", "quadrupole_coupling_size_MHz": 0.152, "highest_NQR_line_MHz": 0.121}, "H10": {"Vzz_1e21_V_per_m2": 2.91, "asymmetry": 0.1, "isotope": "2H", "quadrupole_coupling_size_MHz": 0.201, "highest_NQR_line_MHz": 0.155}, "H11": {"Vzz_1e21_V_per_m2": 2.63, "asymmetry": 0.09, "isotope": "2H", "quadrupole_coupling_size_MHz": 0.181, "highest_NQR_line_MHz": 0.14}, "H12": {"Vzz_1e21_V_per_m2": 3.9, "asymmetry": 0.09, "isotope": "2H", "quadrupole_coupling_size_MHz": 0.27, "highest_NQR_line_MHz": 0.208}, "Cu": {"Vzz_1e21_V_per_m2": -18.2, "asymmetry": 0.0, "Vzz_axis": "at 88° to its shortest bond (to O)", "isotope": "63Cu", "quadrupole_coupling_size_MHz": 97.1, "highest_NQR_line_MHz": 48.5}, "C1": {"Vzz_1e21_V_per_m2": 3.9, "asymmetry": 0.37}, "C2": {"Vzz_1e21_V_per_m2": 3.09, "asymmetry": 0.24}, "C3": {"Vzz_1e21_V_per_m2": 3.47, "asymmetry": 0.11}, "C4": {"Vzz_1e21_V_per_m2": 3.34, "asymmetry": 0.31}, "C5": {"Vzz_1e21_V_per_m2": -2.34, "asymmetry": 0.46}, "C6": {"Vzz_1e21_V_per_m2": 3.56, "asymmetry": 0.14}, "C7": {"Vzz_1e21_V_per_m2": 2.32, "asymmetry": 0.7}, "C8": {"Vzz_1e21_V_per_m2": 2.99, "asymmetry": 0.2}, "C9": {"Vzz_1e21_V_per_m2": 3.74, "asymmetry": 0.82}, "O1": {"Vzz_1e21_V_per_m2": 11.9, "asymmetry": 0.13, "isotope": "17O", "quadrupole_coupling_size_MHz": 7.37, "highest_NQR_line_MHz": 2.21}, "O2": {"Vzz_1e21_V_per_m2": 10.4, "asymmetry": 0.7, "isotope": "17O", "quadrupole_coupling_size_MHz": 6.41, "highest_NQR_line_MHz": 1.78}, "O3": {"Vzz_1e21_V_per_m2": -12.1, "asymmetry": 0.57, "isotope": "17O", "quadrupole_coupling_size_MHz": 7.51, "highest_NQR_line_MHz": 2.13}, "O4": {"Vzz_1e21_V_per_m2": -10.2, "asymmetry": 0.85, "isotope": "17O", "quadrupole_coupling_size_MHz": 6.3, "highest_NQR_line_MHz": 1.71}, "O5": {"Vzz_1e21_V_per_m2": -13.0, "asymmetry": 0.38, "isotope": "17O", "quadrupole_coupling_size_MHz": 8.02, "highest_NQR_line_MHz": 2.34}, "O6": {"Vzz_1e21_V_per_m2": -12.7, "asymmetry": 0.9, "isotope": "17O", "quadrupole_coupling_size_MHz": 7.87, "highest_NQR_line_MHz": 2.12}, "O7": {"Vzz_1e21_V_per_m2": 12.5, "asymmetry": 0.14, "isotope": "17O", "quadrupole_coupling_size_MHz": 7.71, "highest_NQR_line_MHz": 2.3}, "O8": {"Vzz_1e21_V_per_m2": 11.8, "asymmetry": 0.2, "isotope": "17O", "quadrupole_coupling_size_MHz": 7.28, "highest_NQR_line_MHz": 2.17}, "S": {"Vzz_1e21_V_per_m2": 3.14, "asymmetry": 0.2, "isotope": "33S", "quadrupole_coupling_size_MHz": 5.27, "highest_NQR_line_MHz": 2.65}}}, "ground_state": {"method": "r²SCAN+rVV10", "program": "dft", "energy_above_hull_meV_per_atom": 182, "magnetic_order": "ferromagnetic", "kind_of_order_is_decided_in_this_method": false}, "notes_on_the_results": {"notes": ["By Löwdin's projections, Cu's d orbitals hold 9.26 electrons, and dxy + dx²−y² − (dxz + dyz)/2 − dz² is −0.66, with z along the axis of Vzz. These counts move charge from anions to cations, so they compare only between sites with like neighbours, and to about 0.03 electron. A positive imbalance makes Vzz more positive, but uneven p orbitals, which aren't counted, often outweigh it.", "Where the asymmetry is near 1, Vzz's sign and axis say little.", "The remaining notes are on the crystal's structure and ground state.", "Its volume ends 7% smaller than in the measured structure from which it began. The calculation leaves out thermal and zero-point expansion.", "The magnetic order is undecided, since the lowest states are too close to rank with confidence.", "The gap depends on the order: in r²SCAN+rVV10 and on the same k-points, another state, with opposed spins and no net moment, has a gap that is 0.10 eV wider."]}, "run_times": {"this_property": ["r²SCAN+rVV10 single point with electric field gradients (63 atoms, 72 k-points, spin-polarised): 2.4 min on 16 vCPUs (Intel Xeon).", "r²SCAN+rVV10 single point (63 atoms, 72 k-points, spin-polarised): 2.3 min on 16 vCPUs (Intel Xeon).", "Together these used 74 vCPU-minutes."]}}